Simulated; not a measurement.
{"formula": "TiIrPtAl", "space_group": "I-4m2", "property": "relaxed structure and formation energy", "method": {"name": "r²SCAN", "program": "our DFT code", "known_error": "On alloys and other crystals with few anions or none in our tests, it missed measured formation enthalpies by 0.05 eV per atom and volumes by 1.5% on average. Its competing phases and elements may have used any of our builds. Put on one zero, their energies agreed within 0.13 meV per atom in nine of ten, but about one magnetic run in fifty ended in another state."}, "notes": ["A learned potential took the relaxation's first steps, and DFT finished it. No distortion of lower symmetry was looked for, except any that an order of spins or orbitals brings, so the crystal may be unstable against one.", "The values with spin–orbit coupling rest on a further run, with no atom moved. All the others leave it out. In our tests on six compounds, our DFT code and VASP differed by 0.01 eV per atom on average in the coupling's effect on the formation energy.", "The hull is built from a list of measured and predicted phases of these elements, in the same method. Most of those were relaxed by a learned potential and then loosely by DFT, which in a few left the potential's cell as it was.", "In our tests the cohesive energies of 22 transition metals missed by 0.4 eV per atom on average, and a compound carries its elements' errors in proportion.", "The states at the Fermi level are averaged over about 0.1 eV.", "The formation energy is relative to ω-Ti (lower in r²SCAN than its usual form), fcc Ir, fcc Pt and fcc Al.", "Our list of phases has no other structure of this formula, so none was compared."], "values": {"formation_energy_eV_per_atom": -1.06, "energy_above_hull_meV_per_atom": 8, "cohesive_energy_eV_per_atom": 6.33, "band_gap_eV": 0.0, "states_at_fermi_level_per_eV_per_atom": 0.13, "unenhanced_sommerfeld_coefficient_mJ_per_K2_per_mol_of_atoms": 0.31, "density_g_per_cm3": 13.19, "volume_Å3_per_atom": 14.55, "magnetic_order": "none", "formation_energy_with_spin_orbit_eV_per_atom": -1.043, "band_gap_with_spin_orbit_eV": 0.0, "states_at_fermi_level_with_spin_orbit_per_eV_per_atom": 0.13, "dimensions_of_bonding": 3, "is_polar": false, "nearest_neighbours_Å": {"Ir–Al": 2.7, "Ti–Ir": 2.7, "Ti–Pt": 2.7}, "neighbours": {"Ti": "4 Ir at 2.70 Å, 4 Pt at 2.70 Å and 4 Al at 2.83 Å [cuboctahedron]", "Ir": "4 Ti at 2.70 Å, 4 Al at 2.70 Å and 4 Pt at 2.83 Å [cuboctahedron]", "Pt": "4 Ti at 2.70 Å, 4 Al at 2.70 Å and 4 Ir at 2.83 Å [cuboctahedron]", "Al": "4 Ir at 2.70 Å, 4 Pt at 2.70 Å and 4 Ti at 2.83 Å [cuboctahedron]"}, "lowest_mixture_of_other_formulas": [{"formula": "Ir2TiAl", "space_group": "I4/mmm", "share_of_atoms": 0.5, "formation_energy_eV_per_atom": -1.078, "structure_is_from": "OQMD"}, {"formula": "PtAl", "space_group": "P2_13", "share_of_atoms": 0.25, "formation_energy_eV_per_atom": -1.11, "structure_is_from": "the Materials Project"}, {"formula": "TiPt", "space_group": "P2_1/m", "share_of_atoms": 0.25, "formation_energy_eV_per_atom": -1.005, "structure_is_by_analogy": true}], "energy_above_that_mixture_meV_per_atom": 8}, "structure": {"cell": {"a": 4.007, "c": 7.249}, "sites": [["Ti", "2a", 0, 0, 0], ["Ir", "2c", 0, 0.5, 0.25], ["Pt", "2d", 0, 0.5, 0.75], ["Al", "2b", 0, 0, 0.5]], "relaxed_in": "r²SCAN", "before_relaxation": {"source": "a calculated one from the Alexandria database", "space_group": "I-4m2", "cell": {"a": 4.031, "c": 7.292}, "sites": [["Ti", "2a", 0, 0, 0], ["Ir", "2c", 0, 0.5, 0.25], ["Pt", "2d", 0, 0.5, 0.75], ["Al", "2b", 0, 0, 0.5]]}}, "notes_on_the_results": {"notes": ["No lower state came from starting with parallel or opposed spins.", "It has no gap, as the valence and conduction bands overlap, by at least 0.66 eV.", "With spin–orbit coupling it has no gap, as the valence and conduction bands overlap by at least 0.68 eV. Without it there is none, as they overlap by at least 0.66 eV. The two overlaps come from different k-points, so a change in them needn't all be the coupling's."]}, "run_times": {"relaxation_and_ground_state": ["The learned potential PET-MAD, first guess at the structure, which DFT may not use (4 atoms): 14 s on 4 vCPUs (Intel Xeon).", "Our DFT code, r²SCAN single point, 8 runs: from 6 s (4 atoms, 576 k-points, light settings) to 27 s (8 atoms, 288 k-points, spin-polarised, light settings) on 4 vCPUs (AMD EPYC), summing to 1.8 min.", "Our DFT code, r²SCAN relaxation (4 atoms, 9×9×9 k-mesh, 5 steps): 10 s on 4 vCPUs (AMD EPYC).", "Our DFT code, r²SCAN relaxation (4 atoms, 3,456 k-points, 5 steps): 11 s on 16 vCPUs (AMD EPYC).", "Our DFT code, r²SCAN single point with band energies, 2 runs (4 atoms, 800 k-points): 8 s (bands at 23 k-points) and 16 s (bands at 301 k-points) on 4 vCPUs (AMD EPYC).", "Our DFT code, r²SCAN single point with band energies (4 atoms, 800 k-points, bands at 1,203 k-points): 12 s on 16 vCPUs (AMD EPYC).", "Our DFT code, r²SCAN single point with density of states (4 atoms, 14×14×14 k-mesh): 21 s on 4 vCPUs (AMD EPYC).", "Our DFT code, r²SCAN+SOC single point with density of states (4 atoms, 14×14×14 k-mesh): 21 s on 16 vCPUs (AMD EPYC).", "Our DFT code, r²SCAN+SOC single point with band energies (4 atoms, 14×14×14 k-mesh, bands at 11 k-points): 15 s on 16 vCPUs (AMD EPYC).", "Together these used 27 vCPU-minutes."]}}